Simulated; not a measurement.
{"material": "amorphous SiO₂/largely crystalline HfO₂ with an oxide layer of 50% Ca and 50% Sm", "family": "dipole layers between amorphous silica and largely crystalline hafnia", "design": {"dopant": "Sm", "codopant": "Ca", "share": 50}, "added_cations_1e14_per_cm2": {"Ca": 3.63, "Sm": 3.63}, "method": "Learned potentials made this structure. NEP89 quenched the two films, and PET-MAD relaxed them, and then, with every mass set to 25 u, melted the middle of the stack at 5000 K, held it at 3200 K for 4.5 ps, cooled it to 1400 K in 9 ps and then to 100 K, and relaxed it. r²SCAN in our DFT code at 500 eV (PAW, Γ point, dipole correction) then relaxed it for up to 12 steps, towards 0.12 eV/Å. Atoms tagged 0 stayed where the potentials put them, and those tagged 2 moved as one body. The undoped stacks' and crystalline oxides' values were calculated beforehand in our DFT code, with the same PAW files. A threshold shift is the vacuum step of a blank, which is the same stack with a layer of HfO₂, less this stack's. The learned potential is poor for open 4f shells, so it melted Y in place of Sm, and only the DFT relaxation tells the two apart. There Sm is trivalent, with its 4f electrons held in the core, so their levels are left out of the gap.", "check_against_measurements": "This method missed its check: for six elements, differences between mean shifts were 0.32 V off, where 0.25 was allowed and predicting no change gives 0.44. That supports a large change's direction, and not its size. The other quantities are unchecked. No measured shift was compared for Ca. No measured shift was compared for Sm.", "limits": "There is no silicon channel, gate metal or fixed charge, and the layer was put at the interface by hand. The potentials have no explicit long-range electrostatics. PET-MAD's energies favour large dipoles more than r²SCAN's do, so it probably exaggerates differences between layers. The slab's free faces can set its gap. The melt's height is fixed by an assumed volume for each oxide, which the added thickness mostly repeats.", "note": "This is one small glass. Its step scatters from glass to glass by 0.6 to 1.2 V, depending on the layer, so only the mean of many is a prediction. A state's shares are as our DFT code divides it among the atoms, and another division would give other shares.", "caution": "Some of these results are doubtful; see the notes after them.", "zero_of_the_shifts": "The blank only adds HfO₂ to HfO₂, which should shift nothing, yet its vacuum step lies 0.26 ± 0.05 V from that of the stack with no layer, for an unknown cause. So the zero of these shifts is unsure by about that much, and those from the blank were mostly more negative than the measured ones.", "threshold_shift_of_all_cells_V": {"mean": -0.645, "standard_error": 0.078, "cells": 128, "mean_from_the_stack_with_no_layer": -0.38}, "r2SCAN": {"vacuum_step_hafnia_less_silica_eV": -1.394, "slab_gap_eV": 3.575, "highest_filled_state_shares": {"O": 0.94, "Si": 0.04, "Hf": 0.0, "Ca": 0.01, "Sm": 0.0}, "lowest_empty_state_shares": {"O": 0.52, "Si": 0.03, "Hf": 0.05, "Ca": 0.28, "Sm": 0.12}, "threshold_shift_V": -0.1, "largest_force_left_eV_per_angstrom": 0.111, "dopants": {"Ca": {"effective_coordination_number": 3.79, "oxygen_bond_angstrom": 2.263, "share_of_its_oxygens_on_Si": 0.6, "share_of_its_oxygens_on_Hf": 0.53}, "Sm": {"effective_coordination_number": 5.08, "oxygen_bond_angstrom": 2.29, "share_of_its_oxygens_on_Si": 0.26, "share_of_its_oxygens_on_Hf": 0.74}}, "Si_O_Si_bridges": 43, "oxygens_on_one_Si": 10, "O_O_bonds": 0}, "HSE06_on_that_structure": {"vacuum_step_hafnia_less_silica_eV": -1.528, "slab_gap_eV": 4.631}, "structure_from_the_learned_potentials": {"cell_angstrom": [10.5, 10.5, 29.0], "elements": "O Si Si O O Si Si O O Si O O Si O O O O O Si O O O O O O O O O Si O O Si O O O Si Si O O O Si O O O Si O O Si O O Si Si Si O Si O O O O Si O O Si Si Si O Si Si O O O O Hf Hf O Hf Hf O O O Hf Hf O O O O O O O O O O Hf O O O Hf Hf Hf O O O O O O Hf O Hf O O O O O O O O O Hf Hf Hf O O O Hf O O O Hf O O Hf Hf Hf O O Hf O O Hf O O Hf O Hf O O O O O O O Ca O Sm Sm Sm Ca O Ca Sm O Ca", "tags": "100010111110100100110000101010101110111100001000010111000110101000100110121112112212122212122221121221112221121211222221211111121211212222111122111111111111111111", "positions_angstrom": [[10.257, 0.088, 9.976], [2.773, 7.508, 6.119], [5.548, 6.995, 6.923], [3.584, 1.217, 7.864], [2.623, 1.581, 10.304], [3.217, 6.475, 8.629], [0.04, 4.896, 10.561], [1.074, 3.681, 10.437], [4.292, 10.105, 9.767], [7.118, 6.726, 14.773], [8.376, 2.492, 9.255], [2.497, 7.604, 7.718], [1.761, 2.496, 11.287], [8.548, 8.969, 5.961], [0.393, 4.509, 6.697], [0.286, 9.416, 12.395], [6.854, 7.806, 7.435], [10.115, 5.268, 9.06], [3.919, 1.088, 9.437], [5.474, 7.037, 14.421], [9.142, 8.653, 8.531], [6.147, 5.694, 6.161], [2.276, 0.732, 5.731], [8.913, 0.657, 7.498], [2.523, 8.235, 12.155], [10.33, 0.14, 5.354], [2.699, 3.3, 12.376], [8.212, 4.478, 7.405], [10.271, 0.174, 11.621], [4.796, 1.503, 5.581], [9.182, 4.218, 11.25], [2.027, 4.667, 6.651], [3.003, 6.876, 10.165], [8.725, 0.299, 12.127], [5.09, 2.196, 9.84], [0.05, 9.358, 8.951], [5.362, 3.772, 9.631], [7.666, 8.254, 14.656], [6.115, 10.266, 12.23], [3.068, 7.875, 14.96], [6.69, 4.342, 6.862], [7.545, 0.778, 5.237], [4.416, 7.71, 5.966], [2.776, 3.269, 6.241], [7.282, 0.566, 11.47], [5.593, 3.934, 8.004], [2.401, 5.958, 5.683], [9.656, 5.201, 7.513], [9.346, 6.672, 6.902], [7.67, 5.57, 13.813], [8.824, 0.057, 5.966], [3.962, 4.344, 12.215], [1.669, 7.496, 11.011], [0.892, 8.303, 9.842], [1.202, 10.078, 6.059], [2.55, 5.073, 8.139], [4.798, 6.534, 8.283], [0.696, 6.174, 11.341], [4.259, 4.551, 10.581], [6.364, 1.635, 5.994], [6.769, 4.323, 10.254], [6.475, 1.238, 7.577], [7.995, 3.335, 10.577], [3.366, 1.736, 6.348], [7.773, 1.135, 8.56], [0.888, 9.844, 7.649], [3.888, 6.514, 14.455], [8.456, 7.984, 7.227], [6.737, 3.186, 5.749], [3.613, 5.769, 13.011], [7.323, 0.258, 9.859], [1.851, 8.677, 5.465], [4.718, 3.045, 19.504], [4.56, 2.073, 23.337], [4.709, 1.862, 17.667], [8.152, 3.718, 19.614], [1.075, 9.05, 19.44], [2.809, 0.924, 23.761], [4.536, 9.831, 17.978], [8.185, 8.99, 18.284], [2.807, 9.99, 22.233], [6.312, 9.989, 22.232], [9.706, 3.084, 15.594], [4.559, 3.326, 21.755], [2.864, 9.82, 20.057], [6.312, 8.616, 23.702], [9.81, 8.615, 23.713], [8.07, 8.578, 21.75], [7.45, 6.221, 16.285], [2.807, 6.177, 23.762], [6.382, 9.915, 20.134], [4.56, 0.601, 21.946], [9.807, 4.735, 22.238], [8.059, 5.854, 21.942], [6.31, 0.924, 23.76], [2.923, 2.013, 19.532], [8.124, 0.407, 19.443], [4.559, 7.323, 23.334], [2.725, 7.25, 17.076], [1.051, 8.577, 21.75], [8.062, 3.328, 21.753], [9.713, 9.805, 20.178], [6.292, 7.296, 19.714], [9.374, 2.01, 19.923], [1.058, 0.605, 21.945], [2.806, 4.737, 22.24], [4.558, 5.851, 21.947], [0.876, 2.562, 19.746], [6.293, 4.458, 20.118], [6.311, 3.365, 23.708], [0.411, 3.4, 18.005], [8.061, 0.604, 21.942], [10.343, 7.368, 19.649], [10.059, 4.51, 20.174], [1.058, 3.326, 21.758], [2.805, 8.617, 23.702], [6.309, 6.176, 23.76], [8.061, 2.071, 23.335], [6.309, 4.738, 22.237], [8.287, 7.666, 19.746], [4.56, 8.576, 21.75], [6.757, 0.366, 15.726], [1.843, 9.061, 17.479], [6.656, 1.945, 17.003], [0.627, 1.558, 11.993], [8.589, 1.014, 17.528], [7.766, 3.667, 17.622], [8.061, 7.323, 23.333], [2.2, 1.59, 16.402], [9.805, 3.363, 23.711], [0.15, 1.647, 16.644], [3.01, 0.591, 18.025], [1.056, 7.324, 23.334], [4.515, 4.354, 18.118], [9.806, 6.172, 23.762], [9.81, 9.985, 22.235], [9.809, 0.92, 23.763], [1.057, 5.852, 21.946], [4.737, 8.618, 19.491], [8.335, 5.82, 18.843], [6.707, 2.031, 19.293], [1.119, 5.773, 19.389], [2.809, 3.366, 23.713], [1.058, 2.07, 23.34], [7.368, 2.277, 11.701], [5.229, 3.74, 12.952], [10.37, 10.46, 15.589], [3.525, 5.591, 15.723], [6.066, 3.143, 15.565], [4.542, 7.288, 17.812], [0.9, 0.719, 18.62], [5.804, 9.499, 14.322], [2.498, 4.518, 20.112], [7.123, 3.526, 13.76], [9.43, 4.836, 16.785], [6.137, 5.786, 18.078], [3.787, 3.394, 16.15], [1.085, 6.003, 17.377], [4.533, 8.574, 11.078], [8.49, 9.633, 16.208], [2.432, 7.334, 19.306], [1.424, 9.304, 14.126]]}, "structure_after_r2SCAN": {"cell_angstrom": [10.5, 10.5, 29.0], "elements": "O Si Si O O Si Si O O Si O O Si O O O O O Si O O O O O O O O O Si O O Si O O O Si Si O O O Si O O O Si O O Si O O Si Si Si O Si O O O O Si O O Si Si Si O Si Si O O O O Hf Hf O Hf Hf O O O Hf Hf O O O O O O O O O O Hf O O O Hf Hf Hf O O O O O O Hf O Hf O O O O O O O O O Hf Hf Hf O O O Hf O O O Hf O O Hf Hf Hf O O Hf O O Hf O O Hf O Hf O O O O O O O Ca O Sm Sm Sm Ca O Ca Sm O Ca", "tags": "100010111110100100110000101010101110111100001000010111000110101000100110121112112212122212122221121221112221121211222221211111121211212222111122111111111111111111", "positions_angstrom": [[10.286, 0.064, 10.002], [2.773, 7.508, 6.119], [5.548, 6.995, 6.923], [3.584, 1.217, 7.864], [2.643, 1.517, 10.299], [3.217, 6.475, 8.629], [0.065, 4.86, 10.55], [1.096, 3.634, 10.453], [4.314, 10.044, 9.713], [7.391, 6.512, 14.479], [8.404, 2.487, 9.198], [2.497, 7.604, 7.718], [1.779, 2.428, 11.287], [8.548, 8.969, 5.961], [0.393, 4.509, 6.697], [0.371, 9.316, 12.38], [6.854, 7.806, 7.435], [10.115, 5.268, 9.06], [3.935, 1.035, 9.424], [5.719, 6.726, 14.3], [9.142, 8.653, 8.531], [6.147, 5.694, 6.161], [2.276, 0.732, 5.731], [8.913, 0.657, 7.498], [2.611, 8.195, 12.094], [10.33, 0.14, 5.354], [2.742, 3.19, 12.376], [8.212, 4.478, 7.405], [10.325, 0.089, 11.65], [4.796, 1.503, 5.581], [9.214, 4.151, 11.218], [2.027, 4.667, 6.651], [3.0, 6.822, 10.16], [8.767, 0.194, 12.142], [5.133, 2.117, 9.82], [0.05, 9.358, 8.951], [5.383, 3.698, 9.615], [7.831, 8.048, 14.231], [6.165, 10.155, 12.159], [3.378, 7.673, 14.846], [6.69, 4.342, 6.862], [7.545, 0.778, 5.237], [4.416, 7.71, 5.966], [2.776, 3.269, 6.241], [7.346, 0.452, 11.424], [5.593, 3.934, 8.004], [2.401, 5.958, 5.683], [9.656, 5.201, 7.513], [9.346, 6.672, 6.902], [7.889, 5.351, 13.509], [8.824, 0.057, 5.966], [4.03, 4.194, 12.184], [1.678, 7.478, 10.99], [0.9, 8.272, 9.812], [1.202, 10.078, 6.059], [2.55, 5.073, 8.139], [4.798, 6.534, 8.283], [0.708, 6.147, 11.328], [4.27, 4.441, 10.555], [6.364, 1.635, 5.994], [6.781, 4.26, 10.254], [6.475, 1.238, 7.577], [8.027, 3.291, 10.533], [3.366, 1.736, 6.348], [7.773, 1.135, 8.56], [0.888, 9.844, 7.649], [4.127, 6.29, 14.332], [8.456, 7.984, 7.227], [6.737, 3.186, 5.749], [3.72, 5.663, 12.883], [7.39, 0.185, 9.816], [1.851, 8.677, 5.465], [5.009, 2.682, 19.31], [4.922, 1.631, 23.134], [4.999, 1.519, 17.486], [8.497, 3.332, 19.401], [1.418, 8.643, 19.27], [3.171, 0.483, 23.558], [4.908, 9.493, 17.799], [8.538, 8.602, 18.081], [3.168, 9.549, 22.031], [6.674, 9.547, 22.029], [10.054, 2.7, 15.39], [4.921, 2.884, 21.552], [3.223, 9.394, 19.862], [6.674, 8.174, 23.499], [10.172, 8.174, 23.51], [8.432, 8.136, 21.548], [7.886, 6.081, 15.981], [3.169, 5.736, 23.56], [6.762, 9.503, 19.936], [4.922, 0.16, 21.744], [10.169, 4.294, 22.035], [8.421, 5.412, 21.74], [6.672, 0.482, 23.557], [3.258, 1.592, 19.374], [8.483, 0.016, 19.221], [4.921, 6.882, 23.131], [3.042, 6.906, 16.93], [1.413, 8.136, 21.548], [8.424, 2.886, 21.551], [10.06, 9.398, 19.975], [6.654, 6.897, 19.495], [9.718, 1.621, 19.689], [1.42, 0.163, 21.742], [3.168, 4.295, 22.038], [4.92, 5.409, 21.745], [1.23, 2.162, 19.552], [6.638, 4.046, 19.906], [6.673, 2.924, 23.506], [0.825, 3.035, 17.809], [8.423, 0.163, 21.739], [10.693, 6.957, 19.47], [10.41, 4.099, 19.974], [1.42, 2.885, 21.555], [3.167, 8.175, 23.499], [6.671, 5.734, 23.558], [8.423, 1.63, 23.133], [6.671, 4.296, 22.034], [8.635, 7.276, 19.541], [4.922, 8.134, 21.548], [7.022, 0.105, 15.513], [2.184, 8.714, 17.319], [6.953, 1.606, 16.849], [0.665, 1.484, 12.017], [8.918, 0.647, 17.309], [8.123, 3.304, 17.408], [8.423, 6.882, 23.13], [2.531, 1.173, 16.191], [10.167, 2.922, 23.509], [0.465, 1.284, 16.479], [3.338, 0.2, 17.839], [1.418, 6.883, 23.132], [4.757, 4.004, 17.952], [10.168, 5.73, 23.56], [10.171, 9.544, 22.033], [10.171, 0.479, 23.56], [1.419, 5.41, 21.744], [5.12, 8.248, 19.287], [8.705, 5.433, 18.616], [7.048, 1.632, 19.065], [1.459, 5.356, 19.198], [3.171, 2.925, 23.51], [1.42, 1.629, 23.137], [7.422, 2.155, 11.587], [5.27, 3.568, 12.955], [10.717, 10.118, 15.418], [3.764, 5.317, 15.562], [6.294, 2.927, 15.538], [4.876, 6.972, 17.613], [1.234, 0.34, 18.438], [5.928, 9.252, 14.215], [2.846, 4.096, 19.918], [7.311, 3.278, 13.662], [9.833, 4.562, 16.532], [6.483, 5.395, 17.769], [4.032, 3.068, 15.991], [1.392, 5.661, 17.187], [4.604, 8.485, 10.986], [8.785, 9.234, 15.932], [2.76, 6.915, 19.102], [1.768, 9.226, 13.99]]}, "notes_on_the_results": {"known_limit": "Where our DFT code holds a lanthanide's 4f shell in the core, it uses pslibrary's PAW files with an added f projector. That projector was set by agreement with VASP, so a repeat in VASP isn't wholly independent. "}, "run_times": ["melt and quench of 2 cells with the learned potential PET-MAD, 64 runs (162 atoms): 2,143 to 5,808 s each on 4 vCPUs (AMD EPYC, Intel Xeon).", "r²SCAN relaxation in our DFT code, 128 runs (162 atoms): 126 to 911 s each on 16 vCPUs (AMD EPYC, Intel Xeon).", "HSE06 single point in our DFT code, 4 runs (162 atoms): 661 to 1,191 s each on 16 vCPUs (AMD EPYC, Intel Xeon)."]}